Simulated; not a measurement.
{"formula": "BaAg5S4", "space_group": "P-1", "property": "electric field gradients and quadrupole couplings", "method": {"name": "r²SCAN+rVV10", "program": "dft", "known_error": "In our tests on 74 crystals, none a known magnet or with a U, 83 quadrupole couplings lay typically 10% from the measured ones, but small ones can be far off, and in four salts with nearly degenerate d orbitals Fe's Mössbauer splittings were mostly 1.6 to 3 times too large."}, "notes": ["The gradients are for atoms at rest. Vzz is the tensor's principal value of largest size. A coupling is the size of eQVzz/h, for the isotope's tabulated quadrupole moment Q (Stone, IAEA, INDC(NDS)-0833, 2021). A site's number counts its element's sites in the structure's order.", "The gradients are those of the magnetic state, whose order, uneven filling of the orbitals or slight distortion can give a site a gradient or an asymmetry that the structure's symmetry forbids. Where it makes a site's atoms differ, the largest is given. An NQR line leaves out the hyperfine field of that order, which would split it."], "caution": "Some of these results are doubtful; see the notes after them.", "structure": {"cell": {"a": 4.452, "b": 7.148, "c": 8.749, "alpha": 66.25, "beta": 79.26, "gamma": 91.34}, "sites": [["Ag", "1a", 0, 0, 0], ["Ag", "2i", 0.2095, 0.3068, 0.1069], ["Ag", "2i", 0.4345, 0.7082, 0.2167], ["Ba", "1f", 0.5, 0, 0.5], ["S", "2i", 0.0722, 0.917, 0.2834], ["S", "2i", 0.3298, 0.5779, 0.8017]], "relaxed_in": "r²SCAN+rVV10", "starting_structure": "a calculated one from the Alexandria database"}, "values": {"sites": {"Ag1": {"Vzz_1e21_V_per_m2": -16.5, "asymmetry": 0.28}, "Ag2": {"Vzz_1e21_V_per_m2": 2.97, "asymmetry": 0.53}, "Ag3": {"Vzz_1e21_V_per_m2": -18.4, "asymmetry": 0.21}, "Ba": {"Vzz_1e21_V_per_m2": -4.99, "asymmetry": 0.35, "isotope": "137Ba", "quadrupole_coupling_size_MHz": 28.5, "highest_NQR_line_MHz": 14.5}, "S1": {"Vzz_1e21_V_per_m2": -4.64, "asymmetry": 0.43, "Vzz_axis": "at 65° to its shortest bond (to Ag)", "isotope": "33S", "quadrupole_coupling_size_MHz": 7.79, "highest_NQR_line_MHz": 4.01}, "S2": {"Vzz_1e21_V_per_m2": -3.73, "asymmetry": 0.18, "Vzz_axis": "at 71° to its shortest bond (to Ag)", "isotope": "33S", "quadrupole_coupling_size_MHz": 6.26, "highest_NQR_line_MHz": 3.15}}}, "ground_state": {"method": "r²SCAN+rVV10", "program": "dft", "energy_above_hull_meV_per_atom": 122, "magnetic_order": "ferromagnetic", "kind_of_order_is_decided_in_this_method": false}, "notes_on_the_results": {"notes": ["By Löwdin's projections, S1's p orbital along the axis of Vzz holds 1.69 electrons, and the two across it 1.59 each on average; S2's p orbital along the axis of Vzz holds 1.67 electrons, and the two across it 1.60 each on average. These counts move charge from anions to cations, so they compare only between sites with like neighbours, and to about 0.03 electron. In our tests an imbalance of under 0.2 electron followed the gradient poorly.", "At Ag1, Ag2, Ag3 and Ba, a coarser mesh of k-points may change the gradient by up to a quarter, or by 0.04 × 10²¹ V/m² where it is small.", "The remaining notes are on the crystal's structure and ground state.", "The magnetic order is undecided, since a rougher run with opposed spins, which are slight within the atomic spheres, ended near or below parallel spins and wasn't followed up. DFT often gives a metal weak moments that the real one lacks, so this one's may not be real."]}, "run_times": {"this_property": ["r²SCAN+rVV10 single point with electric field gradients, 2 runs (10 atoms, spin-polarised): 2.8 min (784 k-points) and 4.9 min (1,620 k-points) on 16 vCPUs (AMD EPYC).", "r²SCAN+rVV10 single point (10 atoms, 396 k-points, spin-polarised): 1.8 min on 16 vCPUs (AMD EPYC).", "Together these used 2.5 vCPU-hours."]}}